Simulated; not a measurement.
{"material": "amorphous Hf₀.₈Al₀.₂O₁.₉ on monolayer WSe₂", "family": "amorphous insulators on monolayer channels", "design": {"channel": "WSe2", "host": "Hf", "guest": "Al", "share": 0.2, "nitrogen": 0}, "what": "one periodic stack of amorphous Hf₀.₈Al₀.₂O₁.₉ and monolayer WSe₂, with two interfaces", "formula": "Al8Hf32W12H8O80Se24", "method": "A stack is periodic, with one perfect trigonal prismatic sheet of 12 formula units between the two faces of a film of the insulator. The film was melted and quenched alone by the learned potential PET-MAD, with every mass set to 25 u, and four hydrogens on each face, which extra anions balance (two H₂O in an oxide). Restraints kept it within 21 Å, the anions apart, and each hydrogen on an anion near its face. That potential, with D3's dispersion, laid the sheet on the film and set the stack's height. Then r²SCAN+rVV10 relaxed its atoms for up to about eight steps at Γ, and r²SCAN at one other k-point lined up the sheet and the film's middle by the potentials at their atoms. The insulator's edges are medians over 6 cells of the glass alone, which PET-MAD quenched and r²SCAN relaxed. They are from PBE0 with 1/ε∞ of exact exchange, in one snapshot of PET-MAD's zero-point and 300 K vibrations. The sheet is cut from the 2H crystal, as r²SCAN+rVV10 relaxes that. Its edges are the free sheet's in HSE06, each moved as spin–orbit coupling moves r²SCAN's. The code is our DFT code, but for the crystal, the spin–orbit shifts and the glass's ε∞, which are VASP's.", "check_against_measurements": {"summary": "This method failed its check, against 20 barriers for holes by photoemission on MoS₂ and WS₂ of one or more layers. A change of insulator was 1.31 eV off (root mean square), where 0.5 was allowed and predicting no change gives 1.28. The values were 1.0 eV off, and the worst, one each of TiO₂ and ZnO, 2.5 eV. Three changes of channel on silica were 0.95 eV off, against 0.57. Six conduction edges by internal photoemission were from 0.4 eV too low to 1.4 eV too high. These figures are from before hydrogen was tethered to the anions in the melt. The channel's gap, which the barrier for electrons subtracts, is unchecked, as are the density, the permittivity and the bonds.", "properties": {}}, "caveats": ["The barriers rest on the dipoles of the film's faces, which the potential and the assumed amount of hydrogen set, and the standard errors leave that out. The potential feels no long-range field, and nothing keeps a film unpolarised. So a stack's barriers are for the film's middle, between faces whose own can differ by 2 eV. An insulator that is grown on a sheet may meet it quite differently, and its screening of the sheet's gap isn't included.", "A stack has a gap if r²SCAN gives it over 0.3 eV at its one k-point. The others are averaged in, and the mean is unsound if they are the majority.", "By our own rule, a cell is partly crystallised if its cations' strongest Bragg peak is over half a perfect crystal's. Glassy ones have 0.15 to 0.4 of it, and some lie between.", "The hybrid's gaps of these glasses can miss those of real films by about 2 eV either way. Silica's is 9.9 eV against a measured 8.9 (Afanas'ev and Stesmans, 2000).", "The quick quench leaves defects in some films, such as molecules of water, or silicon with under four anions."], "this_stack": {"electron_barrier_ev": 1.422, "hole_barrier_ev": 3.205, "r2scan_gap_at_one_k_point_ev": 2.286}, "mean_of_all_stacks": {"electron_barrier_ev": 1.504, "hole_barrier_ev": 3.123, "percent_with_a_gap": 100.0}, "partly_crystallised": false, "strongest_bragg_peak_of_the_cations": 0.212, "closest_pair_across_without_hydrogen": {"atoms": "Se–O", "angstrom": 2.88}, "hydrogens_on_no_anion": 0, "oxygens_with_two_or_more_hydrogens": 1, "quench_ps": 14.4, "structure_from_learned_potential": {"lattice_angstrom": [[11.424, 0.0, 0.0], [-5.712, 9.894, 0.0], [0.0, 0.0, 23.947]], "sites_fractional": [["W", 0.1447, 0.653, 0.0701], ["Se", 0.8126, 0.3206, 0.0004], ["Se", 0.8121, 0.3205, 0.1393], ["W", 0.3124, 0.9876, 0.0707], ["Se", 0.9788, 0.6539, 0.0005], ["Se", 0.9787, 0.6533, 0.1397], ["W", 0.1462, 0.155, 0.0706], ["Se", 0.8127, 0.82, 0.0002], ["Se", 0.8114, 0.8203, 0.1392], ["W", 0.3125, 0.4871, 0.0699], ["Se", 0.9797, 0.1544, 0.0009], ["Se", 0.9777, 0.1536, 0.1392], ["W", 0.4789, 0.8195, 0.0689], ["Se", 0.1457, 0.4871, 0.0005], ["Se", 0.1458, 0.4874, 0.1395], ["W", 0.4788, 0.3208, 0.0705], ["Se", 0.1449, 0.9877, 0.0019], ["Se", 0.1453, 0.9869, 0.1398], ["W", 0.6456, 0.6532, 0.0697], ["Se", 0.3125, 0.3203, 0.0006], ["Se", 0.3126, 0.3213, 0.1401], ["W", 0.8117, 0.9864, 0.0695], ["Se", 0.4793, 0.6527, 0.9998], ["Se", 0.4793, 0.6543, 0.139], ["W", 0.6458, 0.1539, 0.0699], ["Se", 0.3113, 0.8196, 0.001], ["Se", 0.3129, 0.82, 0.139], ["W", 0.8124, 0.4872, 0.07], ["Se", 0.479, 0.1542, 0.0012], ["Se", 0.4799, 0.1539, 0.1398], ["W", 0.9783, 0.8197, 0.0703], ["Se", 0.6452, 0.4861, 0.0005], ["Se", 0.6461, 0.4875, 0.1397], ["W", 0.9791, 0.3212, 0.0701], ["Se", 0.6461, 0.9878, 0.9997], ["Se", 0.6437, 0.9851, 0.1378], ["O", 0.5595, 0.171, 0.6429], ["O", 0.9204, 0.0675, 0.6168], ["O", 0.9326, 0.4977, 0.2884], ["Hf", 0.4932, 0.665, 0.4078], ["O", 0.0958, 0.633, 0.7352], ["Hf", 0.4481, 0.2173, 0.5831], ["O", 0.2963, 0.7478, 0.8419], ["Al", 0.9993, 0.6457, 0.3278], ["Hf", 0.4999, 0.4097, 0.4635], ["O", 0.9036, 0.1635, 0.7033], ["O", 0.3981, 0.6079, 0.3356], ["Hf", 0.644, 0.2032, 0.3983], ["O", 0.7945, 0.7246, 0.5424], ["O", 0.9808, 0.4172, 0.6581], ["O", 0.6684, 0.253, 0.3204], ["Hf", 0.6153, 0.5979, 0.5954], ["Hf", 0.3111, 0.4349, 0.6522], ["Al", 0.6732, 0.1278, 0.811], ["Hf", 0.3253, 0.9294, 0.3351], ["Al", 0.826, 0.7319, 0.7122], ["O", 0.2581, 0.5618, 0.6886], ["O", 0.4138, 0.5479, 0.5795], ["Hf", 0.0308, 0.2451, 0.7686], ["Hf", 0.866, 0.9209, 0.556], ["O", 0.402, 0.5101, 0.466], ["Hf", 0.8088, 0.7302, 0.4017], ["O", 0.3736, 0.8065, 0.3807], ["O", 0.156, 0.8675, 0.4191], ["Al", 0.1299, 0.5839, 0.6532], ["O", 0.8848, 0.539, 0.8271], ["O", 0.7824, 0.6391, 0.6516], ["O", 0.0986, 0.4398, 0.7894], ["O", 0.9865, 0.891, 0.6174], ["O", 0.4757, 0.7629, 0.4791], ["O", 0.1484, 0.3968, 0.5051], ["O", 0.7891, 0.8568, 0.7303], ["O", 0.0532, 0.605, 0.3922], ["O", 0.2298, 0.6481, 0.5876], ["O", 0.9426, 0.9386, 0.4156], ["O", 0.0852, 0.7189, 0.6411], ["O", 0.1322, 0.2917, 0.6145], ["O", 0.8423, 0.2526, 0.7979], ["Hf", 0.757, 0.3479, 0.6282], ["O", 0.1776, 0.741, 0.3049], ["Hf", 0.2506, 0.1584, 0.7586], ["O", 0.8259, 0.3164, 0.4419], ["O", 0.7772, 0.0047, 0.5131], ["O", 0.2122, 0.1655, 0.4204], ["O", 0.5663, 0.1305, 0.8664], ["Hf", 0.7562, 0.9583, 0.6689], ["O", 0.2638, 0.9882, 0.7829], ["O", 0.8966, 0.7163, 0.3359], ["O", 0.4796, 0.9955, 0.287], ["O", 0.6438, 0.2606, 0.5417], ["O", 0.073, 0.7871, 0.5297], ["O", 0.6172, 0.9833, 0.6216], ["O", 0.8228, 0.2272, 0.593], ["O", 0.1926, 0.0129, 0.3296], ["Al", 0.6576, 0.1037, 0.2944], ["O", 0.0033, 0.5281, 0.4913], ["Hf", 0.876, 0.7099, 0.825], ["Hf", 0.7946, 0.4489, 0.4911], ["O", 0.2645, 0.042, 0.5821], ["O", 0.439, 0.0575, 0.4009], ["Hf", 0.6318, 0.8076, 0.7919], ["O", 0.1635, 0.0285, 0.695], ["O", 0.7618, 0.3993, 0.7124], ["O", 0.7274, 0.0809, 0.3608], ["Hf", 0.3013, 0.5954, 0.5156], ["O", 0.976, 0.7815, 0.7505], ["Hf", 0.0345, 0.4091, 0.437], ["Hf", 0.8034, 0.0285, 0.4253], ["O", 0.5471, 0.0941, 0.7603], ["Hf", 0.1724, 0.8462, 0.7166], ["O", 0.2866, 0.9654, 0.8896], ["Hf", 0.2727, 0.6334, 0.7748], ["Hf", 0.4222, 0.9052, 0.4559], ["O", 0.6278, 0.3541, 0.4331], ["O", 0.7642, 0.1176, 0.2407], ["Hf", 0.5022, 0.9946, 0.6868], ["Hf", 0.1602, 0.2275, 0.4858], ["O", 0.2515, 0.7546, 0.4925], ["Hf", 0.3979, 0.9406, 0.8213], ["O", 0.4526, 0.6507, 0.7856], ["Hf", 0.23, 0.6116, 0.3486], ["O", 0.3603, 0.2678, 0.5159], ["O", 0.346, 0.8351, 0.7442], ["O", 0.6038, 0.9082, 0.7221], ["O", 0.4421, 0.9819, 0.5388], ["O", 0.0757, 0.4071, 0.3477], ["O", 0.4456, 0.3005, 0.758], ["Hf", 0.6569, 0.0847, 0.5473], ["Al", 0.1197, 0.9949, 0.401], ["O", 0.6289, 0.0515, 0.4597], ["O", 0.8477, 0.501, 0.5747], ["Al", 0.9647, 0.2498, 0.6343], ["O", 0.062, 0.0683, 0.5334], ["Hf", 0.2489, 0.8443, 0.5716], ["Hf", 0.9346, 0.7031, 0.5896], ["O", 0.3363, 0.2635, 0.6352], ["O", 0.098, 0.1394, 0.8074], ["O", 0.6881, 0.828, 0.4036], ["O", 0.7177, 0.601, 0.7602], ["O", 0.0275, 0.8446, 0.8734], ["O", 0.2398, 0.5646, 0.4277], ["O", 0.2002, 0.2987, 0.723], ["Hf", 0.9242, 0.4551, 0.766], ["Hf", 0.1373, 0.0982, 0.6186], ["O", 0.5115, 0.5367, 0.6758], ["Hf", 0.5953, 0.4374, 0.7139], ["O", 0.6006, 0.4029, 0.6259], ["O", 0.988, 0.2019, 0.4403], ["O", 0.3184, 0.9086, 0.653], ["O", 0.874, 0.6368, 0.453], ["O", 0.6223, 0.4889, 0.5247], ["O", 0.7001, 0.8083, 0.6134], ["O", 0.6092, 0.5751, 0.4051], ["O", 0.6082, 0.9523, 0.8295], ["Al", 0.0728, 0.7044, 0.459], ["O", 0.7481, 0.7714, 0.8439], ["H", 0.0047, 0.4046, 0.3232], ["H", 0.808, 0.0658, 0.2418], ["H", 0.8383, 0.4288, 0.2925], ["H", 0.2204, 0.0994, 0.3129], ["H", 0.5512, 0.2043, 0.8725], ["H", 0.2965, 0.9277, 0.9247], ["H", 0.0181, 0.9227, 0.8807], ["H", 0.1857, 0.9144, 0.8816]]}, "structure_after_r2scan": {"lattice_angstrom": [[11.424, 0.0, 0.0], [-5.712, 9.894, 0.0], [0.0, 0.0, 23.947]], "sites_fractional": [["W", 0.119, 0.6421, 0.0731], ["Se", 0.7869, 0.3092, 0.0031], ["Se", 0.787, 0.3096, 0.1429], ["W", 0.2873, 0.9764, 0.0732], ["Se", 0.953, 0.6426, 0.003], ["Se", 0.9532, 0.6425, 0.1431], ["W", 0.1209, 0.1434, 0.0729], ["Se", 0.7872, 0.8092, 0.0029], ["Se", 0.7865, 0.8094, 0.1427], ["W", 0.2869, 0.4762, 0.0727], ["Se", 0.9536, 0.1429, 0.0031], ["Se", 0.9538, 0.1423, 0.142], ["W", 0.4537, 0.8088, 0.0722], ["Se", 0.1198, 0.476, 0.0031], ["Se", 0.1202, 0.4762, 0.1428], ["W", 0.4537, 0.3099, 0.0732], ["Se", 0.12, 0.9763, 0.0039], ["Se", 0.1203, 0.9762, 0.1428], ["W", 0.6203, 0.6428, 0.0727], ["Se", 0.2873, 0.3096, 0.003], ["Se", 0.287, 0.3099, 0.1428], ["W", 0.7862, 0.9756, 0.0726], ["Se", 0.4537, 0.642, 0.0026], ["Se", 0.4536, 0.6429, 0.1424], ["W", 0.6208, 0.1423, 0.073], ["Se", 0.2862, 0.8083, 0.0037], ["Se", 0.2873, 0.809, 0.1425], ["W", 0.7872, 0.4761, 0.0729], ["Se", 0.4547, 0.1438, 0.0038], ["Se", 0.4542, 0.143, 0.143], ["W", 0.9532, 0.8088, 0.0731], ["Se", 0.6204, 0.476, 0.0031], ["Se", 0.6207, 0.4765, 0.1427], ["W", 0.9534, 0.3096, 0.073], ["Se", 0.6203, 0.9762, 0.0024], ["Se", 0.6183, 0.9735, 0.1419], ["O", 0.5658, 0.1718, 0.6411], ["O", 0.928, 0.0707, 0.6151], ["O", 0.9384, 0.5015, 0.2884], ["Hf", 0.5004, 0.6692, 0.4069], ["O", 0.1024, 0.6358, 0.7336], ["Hf", 0.4539, 0.2204, 0.5822], ["O", 0.3031, 0.75, 0.8414], ["Al", 0.0072, 0.6505, 0.3271], ["Hf", 0.5076, 0.4138, 0.462], ["O", 0.9105, 0.166, 0.702], ["O", 0.4056, 0.6109, 0.3348], ["Hf", 0.6516, 0.2072, 0.3973], ["O", 0.8029, 0.7276, 0.5407], ["O", 0.987, 0.4197, 0.6574], ["O", 0.6754, 0.2548, 0.3195], ["Hf", 0.6214, 0.6011, 0.5942], ["Hf", 0.3176, 0.438, 0.651], ["Al", 0.6804, 0.13, 0.8102], ["Hf", 0.334, 0.9335, 0.3329], ["Al", 0.8324, 0.7333, 0.7116], ["O", 0.2653, 0.5651, 0.6876], ["O", 0.4197, 0.5507, 0.5784], ["Hf", 0.0373, 0.2475, 0.7678], ["Hf", 0.8748, 0.9242, 0.554], ["O", 0.4113, 0.5156, 0.4656], ["Hf", 0.8167, 0.7342, 0.4016], ["O", 0.3799, 0.81, 0.3795], ["O", 0.1695, 0.873, 0.4201], ["Al", 0.1364, 0.5872, 0.6529], ["O", 0.8885, 0.5392, 0.8244], ["O", 0.7884, 0.6413, 0.6506], ["O", 0.106, 0.443, 0.7877], ["O", 0.9918, 0.8934, 0.6159], ["O", 0.4816, 0.7674, 0.4777], ["O", 0.1578, 0.401, 0.5037], ["O", 0.7946, 0.8581, 0.7281], ["O", 0.0617, 0.6099, 0.3914], ["O", 0.2363, 0.6515, 0.5872], ["O", 0.9515, 0.9407, 0.4178], ["O", 0.0914, 0.7225, 0.6404], ["O", 0.1387, 0.2958, 0.6129], ["O", 0.8493, 0.2547, 0.7967], ["Hf", 0.7634, 0.3507, 0.6271], ["O", 0.1849, 0.7443, 0.3038], ["Hf", 0.256, 0.1602, 0.7579], ["O", 0.8337, 0.3193, 0.4414], ["O", 0.7846, 0.0095, 0.5128], ["O", 0.2208, 0.1682, 0.4196], ["O", 0.5722, 0.129, 0.8657], ["Hf", 0.7631, 0.9604, 0.667], ["O", 0.2715, 0.9917, 0.7818], ["O", 0.9073, 0.7241, 0.3364], ["O", 0.4881, 0.9977, 0.2854], ["O", 0.6508, 0.2635, 0.5405], ["O", 0.0798, 0.7895, 0.5291], ["O", 0.6236, 0.9853, 0.6206], ["O", 0.8282, 0.2288, 0.5925], ["O", 0.197, 0.0118, 0.3294], ["Al", 0.6655, 0.1046, 0.2938], ["O", 0.0118, 0.5315, 0.4905], ["Hf", 0.8818, 0.7113, 0.8245], ["Hf", 0.8024, 0.4521, 0.49], ["O", 0.2708, 0.0441, 0.5817], ["O", 0.447, 0.0615, 0.3986], ["Hf", 0.6374, 0.8087, 0.7898], ["O", 0.1693, 0.0306, 0.694], ["O", 0.768, 0.4021, 0.711], ["O", 0.7367, 0.0863, 0.3606], ["Hf", 0.3089, 0.5993, 0.5144], ["O", 0.9823, 0.7842, 0.7501], ["Hf", 0.0426, 0.412, 0.4361], ["Hf", 0.8096, 0.032, 0.4252], ["O", 0.5554, 0.097, 0.759], ["Hf", 0.1795, 0.8495, 0.7163], ["O", 0.2914, 0.969, 0.8888], ["Hf", 0.2793, 0.6361, 0.7741], ["Hf", 0.4263, 0.909, 0.4543], ["O", 0.6369, 0.3592, 0.4319], ["O", 0.7681, 0.1071, 0.241], ["Hf", 0.509, 0.9967, 0.6861], ["Hf", 0.1681, 0.2305, 0.4847], ["O", 0.2581, 0.7574, 0.4919], ["Hf", 0.4045, 0.9426, 0.8215], ["O", 0.4581, 0.6515, 0.7838], ["Hf", 0.2381, 0.6152, 0.347], ["O", 0.368, 0.2713, 0.515], ["O", 0.3529, 0.8376, 0.7438], ["O", 0.6095, 0.9087, 0.7204], ["O", 0.4487, 0.9839, 0.5379], ["O", 0.0824, 0.4094, 0.3472], ["O", 0.4505, 0.3029, 0.7559], ["Hf", 0.6625, 0.0869, 0.5463], ["Al", 0.1287, 0.997, 0.4013], ["O", 0.6343, 0.054, 0.4584], ["O", 0.8547, 0.5036, 0.5735], ["Al", 0.9712, 0.2525, 0.6332], ["O", 0.0711, 0.0718, 0.5323], ["Hf", 0.2558, 0.8471, 0.5709], ["Hf", 0.9412, 0.7053, 0.5888], ["O", 0.3421, 0.2662, 0.6339], ["O", 0.1047, 0.1428, 0.8066], ["O", 0.6961, 0.8326, 0.4036], ["O", 0.7227, 0.6033, 0.759], ["O", 0.0337, 0.844, 0.8733], ["O", 0.2481, 0.5686, 0.4262], ["O", 0.2046, 0.2988, 0.721], ["Hf", 0.9306, 0.4561, 0.7644], ["Hf", 0.1432, 0.1007, 0.618], ["O", 0.5175, 0.5379, 0.6744], ["Hf", 0.6019, 0.4399, 0.7128], ["O", 0.6072, 0.4045, 0.6247], ["O", 0.996, 0.205, 0.4394], ["O", 0.3247, 0.9111, 0.6525], ["O", 0.8829, 0.6409, 0.4522], ["O", 0.6282, 0.4918, 0.5236], ["O", 0.7074, 0.8107, 0.6114], ["O", 0.6172, 0.5797, 0.4043], ["O", 0.614, 0.9531, 0.8274], ["Al", 0.0809, 0.7078, 0.4583], ["O", 0.7546, 0.774, 0.8416], ["H", 0.0121, 0.4089, 0.3231], ["H", 0.8617, 0.1396, 0.2487], ["H", 0.8435, 0.4334, 0.2912], ["H", 0.2141, 0.0912, 0.3089], ["H", 0.5586, 0.2023, 0.8766], ["H", 0.3034, 0.9378, 0.925], ["H", 0.0201, 0.916, 0.887], ["H", 0.1897, 0.9158, 0.8815]]}, "definitions": "The barrier for holes is the channel's valence edge less the insulator's, and that for electrons is the insulator's conduction edge less the channel's. By our own rule, the glass's valence edge passes over one filled level for every 20 anions, which in oxides usually puts it 0.2 to 0.7 eV under the highest, and with nitrogen can put it further. Its conduction edge passes over up to as many empty levels that are spread over fewer than ten atoms.", "run_times": ["r²SCAN and HSE06 on the channel in our DFT code, 2 runs (3 to 12 atoms): 24 to 45 s each on 16 vCPUs (AMD EPYC, Intel Xeon).", "melt, quench and vibrations of the glass with PET-MAD, 6 runs (116 atoms): 1,861 to 2,797 s each on 4 vCPUs (AMD EPYC).", "r²SCAN relaxation of the glass in our DFT code, 6 runs (116 atoms): 190 to 754 s each on 16 vCPUs (AMD EPYC, Intel Xeon).", "levels of the glass in our DFT code, once with HSE06 and twice with dielectric-dependent PBE0, 6 runs (116 atoms): 586 to 992 s each on 16 vCPUs (AMD EPYC, Intel Xeon).", "melt and quench of the film with PET-MAD, 16 runs (128 atoms): 2,129 to 2,770 s each on 4 vCPUs (AMD EPYC).", "relaxation of the sheet on the film with PET-MAD and D3, 16 runs (164 atoms): 267 to 908 s each on 4 vCPUs (AMD EPYC, Intel Xeon).", "r²SCAN+rVV10 relaxation of the stack in our DFT code, 16 runs (164 atoms): 98 to 241 s each on 16 vCPUs (AMD EPYC, Intel Xeon)."]}